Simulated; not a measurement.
{"formula": "CsUBS4", "space_group": "P2_1/m", "property": "refractive index and optical absorption", "method": {"name": "r²SCAN by independent particles, moved to HSE06's gap, without excitons, local fields, phonons or spin–orbit coupling", "program": "dft", "known_error": "We have no test on magnets, and in our tests on 54 other crystals with direct gaps over 1.2 eV, it missed the refractive index measured below the gap by 3% on average."}, "notes": ["Spin–orbit coupling, which is left out, splits a partly filled f shell, and may change the gap and this spectrum markedly.", "The onsets share the error of HSE06's gap. We have no test on such magnets, and in our tests on four magnetic dioxides of actinides HSE06 missed the measured gap by 0.3 eV on average.", "The remaining notes are on the crystal's structure and ground state.", "A partly filled 5f shell has several states in r²SCAN, and a calculation can end in one that is up to 0.1 eV per atom above the lowest, with another gap and another ranking of the magnetic orders.", "The ground state's moments on uranium are the spins alone, without the orbital moments that spin–orbit coupling brings. The real moments on uranium, and their order, may be quite different, or they may vanish.", "r²SCAN puts the filled 5f levels of uranium too high and the empty ones too low, so the real gap may be much wider than r²SCAN's.", "With spin–orbit coupling a gap in r²SCAN is usually too narrow, so it needn't be nearer the real one than the gap without.", "r²SCAN can choose the wrong magnetic order, or give one to a crystal that really has none."], "caution": "The crystal's structure or ground state is in some doubt; see the notes after the results.", "structure": {"cell": {"a": 6.015, "b": 6.441, "c": 9.285, "beta": 106.47}, "sites": [["Cs", "2e", 0.2233, 0.25, 0.4366], ["U", "2e", 0.6924, 0.25, 0.9521], ["B", "2e", 0.142, 0.25, 0.8361], ["S", "2e", 0.1588, 0.25, 0.0499], ["S", "2e", 0.8299, 0.25, 0.7044], ["S", "4f", 0.311, 0.0079, 0.8003]], "relaxed_in": "r²SCAN", "starting_structure": "a calculated one from the Alexandria database"}, "values": {"refractive_index_at_long_wavelengths": 2.29, "electronic_permittivity": 5.23, "refractive_index_at_589_nm": 2.51, "refractive_index_at_589_nm_by_polarisation": {"nearly perpendicular to the ab plane": 2.29, "along b": 2.61, "at 5° from a": 2.63}, "birefringence_at_long_wavelengths": 0.18, "birefringence_at_589_nm": 0.334, "abbe_number": null, "onset_of_direct_absorption_at_1_per_μm_eV": 2.14, "onset_above_band_gap_eV": 0.02, "onset_of_direct_absorption_at_10_per_μm_eV": 3.38, "direct_absorption_at_589_nm_per_μm": 0, "efficiency_of_an_ideal_solar_cell_0.5_μm_thick_by_direct_absorption_percent": 18.4}, "ground_state": {"method": "r²SCAN", "program": "dft", "energy_above_hull_meV_per_atom": 0, "magnetic_order": "ferromagnetic", "kind_of_order_is_decided_in_this_method": false}, "notes_on_the_results": {"notes": ["Every transition is moved up by 1.44 eV, which makes the least direct gap 2.12 eV, as in HSE06. That is also its band gap.", "The transition across r²SCAN's least direct gap, at Γ, is weak: its Kane energy 2|p|²/m is 0.02 eV, as a mean over polarisations. That is summed over the 2 transitions within about 0.03 eV of the lowest. The first transition at that point whose mean Kane energy is 1 eV or more lies 1.90 eV higher.", "Some polarisation reaches 1 per μm at 2.13 eV, and at 2.35 eV all of them do, a spread of 0.22 eV. The first polarisation lies nearly perpendicular to the bc plane and the last at 10° from c, 87° apart. In between, the strongest absorption falls back to 1.8 per μm, at 2.26 eV.", "Up to 9 eV, the mean ε₂, smoothed by 0.1 eV, has peaks of 1.0 at 2.5 eV and 3.7 at 4.7 eV.", "The mean index rises by 0.0073 from 656 to 486 nm, for an Abbe number of 209.3, which doesn't count, since the crystal absorbs at or near those wavelengths.", "Sunlight (AM1.5G) offers 12.1 mA/cm² above the band gap of 2.12 eV, of which a film 500 nm thick on a mirror, with no reflection at its front, absorbs 11.0. With only the radiative loss of a perfect absorber with that gap, a film's efficiency would be 18.4%. That is as uncertain as the absorption near the edge.", "The shift exceeds the gap that it corrects, so the strength of the absorption near the edge is uncertain. Where that absorption is strong, the index is uncertain too, even at long wavelengths. In a magnet one shift for all transitions is crude, and those within an ion's own shell, which colour many such crystals, are missing. Local fields, which are strong in a molecule or a molecular ion, would lower the index most along its bonds, and can halve the birefringence. With uranium, spin–orbit coupling could lower the edge by anything from almost nothing to about 1.2 eV, and no value from this spectrum is corrected for that. If p, d or f levels of uranium form a band edge, spin–orbit coupling mixes them, which can brighten a weak or forbidden transition, though not one that parity forbids, and can shrink the spread between polarisations. r²SCAN misplaces the f levels of uranium, so the transitions from or to them are unreliable.", "The remaining notes are on the crystal's structure and ground state.", "The magnetic order is undecided, since the lowest states are too close to rank with confidence."]}, "run_times": {"this_property": ["HSE06 single point with band energies, 2 runs (14 atoms, 24 k-points, bands at 7 k-points, spin-polarised): 6.8 to 17 min each on 16 vCPUs (Intel Xeon).", "PBEsol+U single point, 2 runs (14 atoms, 12 k-points, spin-polarised): 21 to 51 s each on 4 vCPUs (Intel Xeon).", "PBEsol+U search for the lowest filling of the orbitals (14 atoms, 12 k-points, spin-polarised, light settings): 2.0 min on 4 vCPUs (Intel Xeon).", "r²SCAN single point with independent-particle optics, 2 runs (14 atoms, 120 k-points, spin-polarised): 51 s (1 k-point for the optics, 46 empty bands) and 8.5 min (88 empty bands, k·p interpolation between the k-points) on 16 vCPUs (Intel Xeon).", "Together these used 9.1 vCPU-hours."]}}